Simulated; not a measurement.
{"formula": "TiCo10B3", "space_group": "Fm-3m", "property": "plasma frequency and Fermi velocity", "method": {"name": "r²SCAN", "program": "The DFT code and BoltzTraP2 26.3.1", "known_error": "In our tests on 28 metals, its plasma frequencies missed the measured ones by 13% in the median and were mostly too high, most of all in the magnets Fe and FeSn, at 1.7 and 2.6 times the measured."}, "notes": ["BoltzTraP2 interpolated the bands from 3276 irreducible k-points. The sums over the Fermi surface are at 300 K, without spin–orbit coupling. The plasma frequency is Drude's, unscreened. All electrons are taken to have one mean free path λ, which isn't calculated. Correlations that make electrons heavier are left out.", "These are the figures of the magnetic order that is given, and can change much with that order.", "The remaining notes are on the crystal's structure and ground state.", "r²SCAN puts the magnetic metals Cr, Fe and Co too low in energy beside many of their compounds, so one that has been made can seem unstable, most of all where that element is among its competing phases.", "r²SCAN can give a metal moments that are too large, or that the real one lacks, and can choose the wrong order."], "values": {"plasma_frequency_eV": 2.75, "rms_fermi_velocity_1e5_m_per_s": 2.04, "resistivity_times_mean_free_path_1e-16_ohm_m2": 18.8, "spin_polarisation_of_current_percent": 74}, "structure": {"cell": {"a": 10.363}, "sites": [["Ti", "8c", 0.25, 0.25, 0.25], ["Co", "32f", 0.3825, 0.3825, 0.3825], ["Co", "48h", 0, 0.1703, 0.1703], ["B", "24e", 0.2745, 0, 0]], "relaxed_in": "r²SCAN", "starting_structure": "a calculated one from the Alexandria database"}, "ground_state": {"method": "r²SCAN", "program": "dft", "energy_above_hull_meV_per_atom": 91, "magnetic_order": "ferromagnetic"}, "notes_on_the_results": {"notes": ["The mean plasma frequency is 2.57 eV for the majority spin and 0.99 eV for the minority spin, which add in squares. In these sums the two spins have 0.18 and 0.51 states per eV and atom, with root-mean-square velocities of 3.73 and 0.85 × 10⁵ m/s. With one relaxation time, the current's spin polarisation is 74%, in favour of the majority spin."]}, "run_times": {"this_property": ["r²SCAN single point with band energies, 43 runs (28 atoms, 7×7×7 k-mesh, spin-polarised): from 38 s (bands at 20 k-points) to 4.1 min (bands at 193 k-points) on 16 vCPUs, summing to 91 min.", "BoltzTraP2, band interpolation and Boltzmann transport, 6 runs (28 atoms, 34 bands): from 7 s (20 irreducible k-points) to 44 s (1,240 irreducible k-points) on 4 vCPUs (AMD EPYC), summing to 1.7 min.", "BoltzTraP2, band interpolation and Boltzmann transport (28 atoms, 34 bands, 3,276 irreducible k-points): 3.2 min on 32 vCPUs (AMD EPYC).", "Together these used 26 vCPU-hours."]}}